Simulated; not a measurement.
{"formula": "CaCoZn11", "space_group": "C2/m", "property": "Bader charges", "method": {"name": "r²SCAN, with Bader's analysis of the density", "program": "our DFT code", "known_error": "In our tests on over 100 crystals, our DFT code's and VASP's mean charges of an element differed by 0.01 e in the median, and by about 0.3 e at most, in perchlorates, where our DFT code's match a calculation with all the electrons."}, "notes": ["Sites are numbered by element in the order of the structure's list, and are given only where an element's atoms differ by 0.05 e or more.", "A Bader charge is not an oxidation state: in a salt it's usually smaller, and in an alloy it also counts how the atoms share the space.", "Our own script averages the atoms' charges, and gives any maximum of the density on a bond between two like atoms of a non-metal or metalloid to those atoms.", "Electrons between the atoms, as in an electride, count as an atom's unless the density has a maximum there.", "The remaining notes are on the crystal's structure and ground state.", "r²SCAN puts the magnetic metals Cr, Fe and Co too low in energy beside many of their compounds, so one that has been made can seem unstable, most of all where that element is among its competing phases.", "r²SCAN can give a metal moments that are too large, or that the real one lacks, and can choose the wrong order."], "structure": {"cell": {"a": 5.007, "b": 12.504, "c": 6.703, "beta": 112.04}, "sites": [["Ca", "2a", 0, 0, 0], ["Co", "2d", 0, 0.5, 0.5], ["Zn", "2c", 0, 0, 0.5], ["Zn", "4e", 0.25, 0.25, 0], ["Zn", "8j", 0.103, 0.3908, 0.2243], ["Zn", "8j", 0.1971, 0.1726, 0.3588]], "relaxed_in": "r²SCAN", "starting_structure": "a calculated one from the Alexandria database"}, "values": {"mean_charges_e": {"Ca": 1.35, "Co": -0.3, "Zn": -0.1}, "charges_of_unlike_sites_e": {"Zn1": -0.09, "Zn2": -0.17, "Zn3": -0.12, "Zn4": -0.03}, "mean_basin_volumes_Å3": {"Ca": 13.4, "Co": 13.9, "Zn": 15.2}}, "ground_state": {"method": "r²SCAN", "program": "our DFT code", "energy_above_hull_meV_per_atom": 50, "magnetic_order": "antiferromagnetic"}, "run_times": {"this_property": ["Our DFT code, r²SCAN single point with Bader charges (26 atoms, 240 k-points, spin-polarised): 2.1 min on 16 vCPUs (AMD EPYC)."]}}